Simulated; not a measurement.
{"formula": "Hf7ZrO16", "space_group": "P1", "property": "a calculation that gave no result", "of": {"calculation": "a search for hops in a learned potential", "settings": {"ion": "O", "by": "interstitial"}}, "method": {"name": "a search for hops in a learned potential, for the crystal as relaxed in r²SCAN", "program": "UPET 0.3.1, and the DFT code"}, "notes": ["The remaining notes are on the crystal's structure and ground state.", "The gap in r²SCAN is typically 20 to 30% too narrow, by our tests."], "structure": {"cell": {"a": 7.137, "b": 7.146, "c": 7.276, "alpha": 119.25, "beta": 119.16, "gamma": 90.33}, "sites": [["Hf", "1a", 0, 0, 0], ["Hf", "1a", 0.0167, 0.0165, 0.4999], ["Hf", "1a", 0.0326, 0.5323, 0.5653], ["Hf", "1a", 0.0493, 0.5493, 0.065], ["Hf", "1a", 0.4997, 0.4991, 0.0001], ["Hf", "1a", 0.5324, 0.0313, 0.5646], ["Hf", "1a", 0.5497, 0.0486, 0.0646], ["Zr", "1a", 0.5174, 0.5161, 0.5013], ["O", "1a", 0.0004, 0.8604, 0.6645], ["O", "1a", 0.1216, 0.3709, 0.7642], ["O", "1a", 0.1782, 0.928, 0.3012], ["O", "1a", 0.1861, 0.5481, 0.398], ["O", "1a", 0.3207, 0.1787, 0.1639], ["O", "1a", 0.3693, 0.7268, 0.8975], ["O", "1a", 0.389, 0.1384, 0.8005], ["O", "1a", 0.4096, 0.6602, 0.2634], ["O", "1a", 0.5011, 0.359, 0.6654], ["O", "1a", 0.6224, 0.8726, 0.7653], ["O", "1a", 0.6784, 0.4272, 0.2992], ["O", "1a", 0.6877, 0.0481, 0.3991], ["O", "1a", 0.8202, 0.6811, 0.1643], ["O", "1a", 0.8688, 0.2279, 0.8988], ["O", "1a", 0.8918, 0.6402, 0.802], ["O", "1a", 0.9104, 0.1598, 0.2646]], "relaxed_in": "r²SCAN", "starting_structure": "an ordered model of a disordered alloy, made by putting other elements into a structure from the Materials Project or the Crystallography Open Database and relaxing it with the learned potential PET-OMat"}, "ground_state": {"method": "r²SCAN", "program": "dft", "energy_above_hull_meV_per_atom": 20, "magnetic_order": "none"}, "notes_on_the_results": {"notes": ["No barrier is given for interstitial O, since the search in the learned potential failed to reach the saddle of a hop that may decide the barrier, and a second search, in PET-OMat, gave no sound path either. So DFT had no sound path to calculate. The search ran in the learned potential PET-MAD, in a supercell of 96 atoms that repeats every 10.1 Å, with the crystal's lattice held. The interstitial and its saddles were then relaxed again in a cell of 288 atoms (12.7 Å), whose energies are given. The potential has no notion of charge. The interstitial can rest in several forms. Form A is at (0.99, 0.22, 0.92), with 2 Hf at 2.09 to 2.15 Å and 1 O at 1.45 Å. Form B, which is 0.01 eV higher, is at (0.49, 0.72, 0.92), with 2 Hf at 2.09 to 2.15 Å and 1 O at 1.45 Å. Form C, which is 0.02 eV higher, is at (0.10, 0.83, 0.64), with 2 Hf at 2.08 to 2.15 Å and 1 O at 1.45 Å. Form D, which is 0.07 eV higher, is at (0.33, 0.06, 0.14), with 2 Hf at 2.08 to 2.15 Å and 1 O at 1.45 Å. Form E, which is 0.07 eV higher, is at (0.72, 0.95, 0.42), with 2 Hf at 2.08 to 2.15 Å and 1 O at 1.45 Å. Form F, which is 0.07 eV higher, is at (0.83, 0.56, 0.14), with 2 Hf at 2.08 to 2.15 Å and 1 O at 1.45 Å. Form G, which is 0.07 eV higher, is at (0.60, 0.33, 0.64), with 1 Hf at 2.08 Å, 1 Zr at 2.15 Å and 1 O at 1.45 Å. Form H, which is 0.11 eV higher, is at (0.22, 0.45, 0.42), with 1 Zr at 2.10 Å, 1 Hf at 2.15 Å and 1 O at 1.45 Å. Form I is 0.61 eV higher, J is 0.61 eV higher and K is 0.62 eV higher. Energies are counted from the interstitial's lowest form. The interstitial's lowest hops are one from form E to form G, in which 2 atoms move together, by 2.29 and 0.79 Å, with its saddle at 1.02 eV; one from form A to form F, in which 2 atoms move, but not in step, by 2.28 and 0.79 Å, at 1.20 eV in the smaller cell; one from form G to form H, in which 2 atoms move, but not in step, by 2.30 and 0.79 Å, at 1.25 eV in the smaller cell. A saddle that is given only for the smaller cell couldn't be followed into the larger. Of 120 candidate hops, 3 were followed to a saddle. Halfway along, and roughly relaxed by the potential in the smaller cell, 2 hops whose saddles weren't reached lie at 0.42 eV and 0.46 eV. The search broke down there, so that is no result. Their bands had their highest images at 9.88 eV and 44.10 eV when given up, which is no result either. The search was then repeated with PET-OMat as the potential. As the potential relaxes them, without DFT, the hops that it followed to a saddle cross the crystal along b at 1.02 eV, which is at best an upper limit. That figure doesn't count as a value. Halfway along, and roughly relaxed by the potential in the smaller cell, 2 hops whose saddles weren't reached lie at 0.69 eV and 0.93 eV. The search broke down there, so that is no result. Their bands had their highest images at 18.73 eV and 19.40 eV when given up, which is no result either. Every barrier, place, length and energy here, but the perfect crystal's, comes from structures that the learned potential relaxed and DFT didn't. Fixed settings of the search for hops, unless a run says otherwise: BFGS relaxes the defect's forms to 0.015 eV/Å or for 150 steps, whichever comes first. Each hop is first relaxed halfway along, in up to 5 of the roomiest ways past the atoms in between. Only hops that may bear on a barrier, and a few more, get a band, by one of those ways. Another way gets one only if its middle lies below that band's top, so a lower way can be missed. A band starts with 5 to 9 images between its ends, and has springs of 1 eV/Å² and the improved tangent. FIRE moves it to 0.3 eV/Å or for 25 steps, and then, with its top image climbing and looser limits for the others, to 0.04 eV/Å or for 80 steps. A band that passes a resting place is split there. A top image that hasn't settled is then moved on its own, by BFGS. A hop is given up if its ends relax to other places, if over 0.12 eV/Å is left on its top image, or if an atom jumps over 2.2 Å between images. In a larger cell BFGS relaxes each form and saddle to 0.01 eV/Å or for 110 steps, with a saddle kept from moving along its band. Any band still running 120 minutes into the search is stopped, and so is any relaxation at 180 minutes. Within one search, any second potential only recalculates the energies, with no atom moved, and its figures aren't given here."]}, "run_times": {"this_calculation": ["The learned potential PET-MAD, relaxations and nudged elastic bands for an interstitial's hops, then single points of the smaller cell in PET-OMat (97 atoms, at least 3 paths, minima and saddles relaxed again with 289 atoms): 2.1 h on 16 vCPUs (AMD EPYC).", "The learned potential PET-OMat, relaxations and nudged elastic bands for an interstitial's hops, then single points of the smaller cell in PET-MAD (97 atoms, at least 54 paths, minima and saddles relaxed again with 289 atoms): 2.1 h on 16 vCPUs (Intel Xeon).", "Together these used 67 vCPU-hours."]}}